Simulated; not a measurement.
{"formula": "Na2CrF4", "space_group": "P2_1/c", "property": "Bader charges", "method": {"name": "r²SCAN+U (U = 1 eV on Cr), with Bader's analysis of the density", "program": "our DFT code", "known_error": "In our tests on over 100 crystals, our DFT code's and VASP's mean charges of an element differed by 0.01 e in the median, and by about 0.3 e at most, in perchlorates, where our DFT code's match a calculation with all the electrons."}, "notes": ["A Bader charge is not an oxidation state: in a salt it's usually smaller, and in an alloy it also counts how the atoms share the space.", "Our own script averages the atoms' charges, and gives any maximum of the density on a bond between two like atoms of a non-metal or metalloid to those atoms.", "The remaining notes are on the crystal's structure and ground state.", "In our tests on five chlorides and bromides, the gap in r²SCAN with a U was up to 1.5 eV too narrow. We have tested no fluoride, whose gap may be several eV too narrow.", "r²SCAN+U can choose the wrong magnetic order, or give one to a crystal that really has none."], "caution": "The crystal's structure or ground state is in some doubt; see the notes after the results.", "structure": {"cell": {"a": 3.357, "b": 9.36, "c": 5.641, "beta": 92.77}, "sites": [["Na", "4e", 0.4874, 0.1822, 0.5783], ["Cr", "2a", 0, 0, 0], ["F", "4e", 0.0072, 0.6958, 0.6321], ["F", "4e", 0.4307, 0.0486, 0.2416]], "relaxed_in": "r²SCAN+U (U = 1 eV on Cr)", "starting_structure": "a measured one from the Crystallography Open Database"}, "values": {"mean_charges_e": {"Na": 0.9, "Cr": 1.56, "F": -0.84}, "mean_basin_volumes_Å3": {"Na": 8.2, "Cr": 10.7, "F": 15.3}}, "ground_state": {"method": "r²SCAN+U", "program": "our DFT code", "energy_above_hull_meV_per_atom": 68, "magnetic_order": "ferromagnetic", "kind_of_order_is_decided_in_this_method": false}, "notes_on_the_results": {"notes": ["The remaining notes are on the crystal's structure and ground state.", "The lowest calculated mixture of competing phases rests on the fitted energy of Cr, with which that metal's compounds are usually off by 0.1 eV for each of its atoms, and seldom by over 0.3. Alloys and other metal-rich compounds of Cr are left out in r²SCAN+U, and one of them might lower the mixture.", "The magnetic order is undecided, since the lowest states are too close to rank with confidence."]}, "run_times": {"this_property": ["Our DFT code, r²SCAN+U single point with Bader charges (14 atoms, 220 k-points, spin-polarised): 27 s on 16 vCPUs (AMD EPYC)."]}}